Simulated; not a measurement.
{"formula": "NdPS", "space_group": "Pnma", "property": "effective masses", "method": {"name": "r²SCAN without spin–orbit coupling or phonons, as the bare bands' conductivity masses, averaged over each edge's carriers at 300 K", "program": "Our DFT code and BoltzTraP2 26.3.1", "known_error": "We have no test with 4f electrons in the core, and in our tests against HSE06 with spin–orbit coupling, r²SCAN's mean masses were 8% off for the electrons of 12 semiconductors and 13% off for the holes of nine, which were mostly too light."}, "notes": ["A carrier's mass is the harmonic mean over directions.", "The distance to the next band is the least at one k-point, among the states within 0.1 eV of the edge.", "Real 4f levels, which are left out, can lie within the gap, and then take the place of a band edge.", "Coordinates of k are in the reciprocal axes of the conventional cell.", "The remaining notes are on the crystal's structure and ground state.", "Nd is calculated as trivalent, with its 4f electrons held in the core, so their moment and levels are left out. Its PAW file is pslibrary's, regenerated with an added f projector that was set by agreement with VASP."], "caution": "The crystal's structure or ground state is in some doubt; see the notes after the results.", "values": {"electron_mass_mₑ": 0.33, "electron_masses_by_direction_mₑ": {"along b": 0.29, "along a": 0.31, "along c": 0.4}, "electron_density_of_states_mass_mₑ": 0.33, "effective_density_of_conduction_states_at_300_K_per_cm3": 4.7e+18, "conduction_bottom_at": "Γ", "distance_to_the_next_conduction_band_eV": 0.33, "hole_mass_mₑ": 2.4, "hole_masses_by_direction_mₑ": {"along a": 1.7, "along c": 2.9, "along b": 3.1}, "hole_density_of_states_mass_mₑ": 3.2, "effective_density_of_valence_states_at_300_K_per_cm3": 1.5e+20, "valence_top_at": "near k = (0.4, 0, 0)", "distance_to_the_next_valence_band_eV": 0.0}, "structure": {"cell": {"a": 5.586, "b": 5.517, "c": 17.196}, "sites": [["Nd", "4c", 0.0164, 0.25, 0.148], ["Nd", "4c", 0.483, 0.25, 0.8626], ["P", "8d", 0.1949, 0.5451, 0.9972], ["S", "4c", 0.0124, 0.25, 0.3175], ["S", "4c", 0.4844, 0.25, 0.6894]], "relaxed_in": "r²SCAN", "starting_structure": "a calculated one from the Materials Project"}, "ground_state": {"method": "r²SCAN", "program": "our DFT code", "energy_above_hull_meV_per_atom": 0, "magnetic_order_without_4f_moments": "none"}, "notes_on_the_results": {"notes": ["The remaining notes are on the crystal's structure and ground state.", "Learned potentials relaxed some other structures of this formula and put them higher, and DFT didn't calculate them, so one may still be lower.", "In r²SCAN, a gap as narrow as this crystal's is often half the real one, or less."]}, "run_times": {"this_property": ["Our DFT code, r²SCAN single point with band energies, 6 runs (24 atoms, 50 k-points): from 17 s (bands at 30 k-points) to 54 s (bands at 320 k-points) on 16 vCPUs, summing to 3.9 min.", "Our DFT code, r²SCAN single point with band energies (24 atoms, 50 k-points, bands at 1 k-point): 23 s on 4 vCPUs (AMD EPYC).", "BoltzTraP2, band interpolation and Boltzmann transport (24 atoms, 6 bands, 566 irreducible k-points): 9 s on 4 vCPUs (AMD EPYC).", "Together these used 64 vCPU-minutes."]}}